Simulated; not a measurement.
{"title": "A matched pair for the selective deposition of Ru: Ru(tmm)(CO)₃, with Si(nBu)(OH)₃ as the inhibitor, on Ru(0001) and on SiO₂", "precursor": "Ru(tmm)(CO)₃ [tricarbonyl(trimethylenemethane)ruthenium]", "inhibitor": "Si(nBu)(OH)₃ [butyltrihydroxysilane]", "co-reactant": "H₂ [hydrogen]", "series": ["Selective deposition: Ru(tmm)(CO)₃ [tricarbonyl(trimethylenemethane)ruthenium], after each inhibitor, on two surfaces. The first is bare Ru(0001), and the second is amorphous SiO₂ with 4.1 OH per nm²"], "method": "Plane-wave PAW DFT, on periodic slabs. Learned potentials quenched any glass and proposed the poses and paths, and r²SCAN+rVV10 refined the lowest, so it gives the structures, bond lengths and charges. The other functionals' energies are single points on those structures, with hybrids only where the slab has a gap. A lower pose or path may exist, and only a few sorts of first reaction were searched. On a layer those were up to three sorts at what is left of the surface, and one attack on the inhibitor.", "known_errors": "Such calculations failed our test of whether they predict a measured selectivity. A kinetic rule, which we fixed beforehand, turned their energies into a call of growth on one surface, on the other, or with no selectivity. It was right for 22 of 50 published cases (44%), where always saying “no selectivity” is right for 25. Of the 25 selective cases it got 6 and had 3 backwards, and it called 9 of the other 25 selective. Where all the functionals agreed it was right for 19 of 38. On 24 further cases it got 11, as does that same guess. This tests the slabs, the energies and that rule together, and says nothing of any one energy's accuracy. The simpler comparisons of rates that are given here weren't tested themselves, and neither they nor the methods' agreement should be read as a forecast of whether or where a film grows. Each surface is one small, ideal patch, which is taken to stay as it is. A rate is that of the most reactive site that was found, however scarce, so a face with few such sites can seem as reactive as one with many. Steps, grain boundaries, dirt, later reactions, the precursor's decomposition in the gas and the growth of nuclei are left out, so a ratio of first steps' rates isn't a film's selectivity. This method's transition states missed our check against measurements: r²SCAN+rVV10 put 18 of 19, mostly of small molecules on silicon and metals, lower against the gas than experiments do, and was off by 0.38 eV on average (76% of their mean size, or 3.7 decades in a rate at 250 °C), and rev-vdW-DF2 by 0.30 eV (59%). A second check judged r²SCAN+rVV10's mean errors by pass marks that we fixed beforehand. Its measurements are mostly of small molecules, and its desorptions mostly of weakly bound ones, near 200 K. The 55 free-energy barriers to desorption from metals were 22% off, mostly too high, which passes, but is no better than guessing one value for all (rev-vdW-DF2 was 30% off, mostly too low, and misses). Without Au and Ag r²SCAN+rVV10's error is 32%, which would miss. The 31 on bare oxides and graphite were 18% off, which passes (rev-vdW-DF2 was 29% off, and misses). The 20 prefactors of desorption were 1.5 decades off, mostly too high, which only just passes, but is no better than guessing one value for all. The 16 free-energy barriers to a first reaction on metals were 26% off, mostly too low, which misses (rev-vdW-DF2 was 26% off, mostly too low, and misses). The 14 free-energy barriers to a layer's decomposition on metals were 51% off, mostly too high, which misses, and is no better than guessing one value for all (rev-vdW-DF2 was 50% off, and misses). The worst was four times too high, in a perfect layer that left its fragments no free site, and 3 more layers gave no value. The 10 chances that a precursor reacts at a collision were 4.2 decades off, too high in 8, which misses, and is no better than guessing one value for all (rev-vdW-DF2 was 4.0 decades off, too high in 8, and misses). About half of those references are our estimates from the dose that saturates a face, whereas the calculation is for its best site. The 12 chances that H₂ or CH₄ reacts at a collision with a metal were 1.6 decades off, too high in 12, which passes (rev-vdW-DF2 was 1.0 decades off, too high in 10, and passes). The 43 full layers' densities were 27% off, which misses. On metals the outcome was right for 42 of 43 molecules that react on heating, and 18 of 27 that leave whole, which misses. Another 5 of its slowest cases hadn't ended. No rate was checked for a precursor of Mo, Ru or Hf, on a native oxide, or for any precursor on a layer. The SiO₂ slab isn't in its lowest form. The values here count from the slab as it was prepared, unless they say otherwise.", "definitions": "Energies are electronic ones, in eV, with no zero-point term. A binding energy, a top and a reaction energy count from the surface and the molecule apart, and are negative where they lie lower. A reaction's top is its highest saddle, or what stands in for one, and its products may lie higher still. Its barrier is that top above the whole molecule's bound state, as it's given. No barrier was searched between that state and the gas or a path's start, so the desorption barrier is taken as the binding's size. A reaction's values are those of the site where its path was followed, and its product may lie lower at another. A table of the fastest reaction's rates takes each method's own fastest at each temperature. But on a layer each reaction's way in from the gas was followed too, and gives the top where it's the harder step. A layer's loss counts from the intact layer, with any co-reactant apart. It's that of one of the better-held molecules, so a weaker one may go sooner, and the last ones later. A method that has no value for it is given r²SCAN+rVV10's in the fates. Those and the uptakes are a freshly dosed layer's, before any co-reactant. A star marks what is bound to the surface, and ·H a molecule or ligand that has taken up a hydrogen.", "rates": {"about": "Rates are by transition-state theory, from each named method's energies on r²SCAN+rVV10's structures, with a value for each temperature. The spread is the range of the methods' logarithms. rev-vdW-DF2 and optB88-vdW are close kin, so their agreement shows little. Gases are ideal, with their translation, rigid rotation, symmetry number and spin. Calculated vibrations are r²SCAN+rVV10's harmonic ones, of the whole molecule and of the surface's light atoms that it engages. A small imaginary one counts as real, and any under 50 cm⁻¹ is raised to that. Estimated vibrations come from a rule of ours, which turns a gas's rigid motions into soft vibrations and is fitted to calculated ones, so their prefactors are only typical ones. On 919 calculated states, most of them outside that fit, it misses the free energy's thermal part by 12% on average (about 13-fold in a rate at 280 °C), and by far more with bulky ligands, so it's shifted to match a like calculated state where there is one. For a bulky precursor that is bonded or reacting on an insulator's layer, that shift instead comes from fits of ours to how tightly its structure is held, made on about 4,000 calculated states. With each face left out in turn, they miss those states' thermal part by 5% on average (about threefold in a rate at 250 °C). They're less sure in the most crowded states, and at a top that is no saddle. On a conductor's layer the same fits are used, and are less sure, since they were made on insulators. They're corrected there by half of their mean miss on the clean face, for that precursor or else for others. Every site is taken to cover 0.2 nm², to match the calculated one, to ignore its neighbours and to trap each molecule that strikes it while it's empty. Desorption follows from that by detailed balance. “At once” marks a constant over kT/h, about 10¹³ s⁻¹, where this theory fails and no spread is given. A reaction's rate is how fast an unreacted site is converted for good, if that were its only reaction. A product can fall back until its by-product leaves, or until a further step uses it up, which is assumed to take a second. Only the time that a site spends unreacted is counted, so a rate can exceed that step's. A layer's group that leaves as a molecule counts as lost only once it's in the gas. An H atom that splits off an arriving molecule on a metal is assumed not to return. The rate includes the wait for a molecule, so it can't exceed the collisions, and methods that all reach that limit may still differ on the barrier. Tunnelling, other conformers and a weakly bound molecule's free gliding are left out, so the spread isn't the whole error. These are single steps on an ideal face, and not rates of growth.", "celsius": [150, 250, 350], "pressures_Pa": {"precursor": 10, "inhibitor": 100, "co-reactant": 100}}, "surfaces": {"Ru(0001)": {"is": "bare Ru(0001)", "work_function_eV": {"r²SCAN+rVV10": 5.15}}, "SiO₂": {"is": "amorphous SiO₂ with 4.1 OH per nm²", "note": "This is one patch of 1.5 nm² of one glass, whose sites differ from each other and from other patches'. It has strained small rings, and hollows about 5 Å deep.", "its_form_here": "These are the values of another form of the surface, 0.02 eV below the prepared one in r²SCAN+rVV10, to which it relaxed once a molecule was taken off.", "slab's_band_edges_from_the_vacuum_eV": {"r²SCAN+rVV10": {"highest_filled": -7.92, "lowest_empty": -1.73}, "HSE06-D3(BJ)": {"highest_filled": -8.86, "lowest_empty": -1.55}}}}, "precursor_on_the_clean_surfaces": {"Ru(0001)": {"doubts": ["Some of these results are doubtful; see the notes after them."], "whole_molecule": {"held_by": "10 bonds between its C and the face's Ru, 3 bonds between its Ru and the face's Ru and 1 bond between its O and the face's Ru", "shortest_distances_Å": {"its C to the face's Ru": 2.0, "its Ru to the face's Ru": 2.66, "its O to the face's Ru": 2.19}, "its_most_stretched_bond": "Ru–C, by 61%", "bader_charge_of_the_bound_molecule_e": -1.39, "binding_energy_eV": {"r²SCAN+rVV10": -4.17, "rev-vdW-DF2": -3.54, "optB88-vdW": -3.2, "spread": "0.97 eV (23%)"}, "vibrations": "calculated", "desorption": {"log10_prefactor_per_second_at_250_C": 18.9, "log10_rate_constant_per_second": {"r²SCAN+rVV10": [-32.3, -22.5, -15.8], "rev-vdW-DF2": [-24.7, -16.3, -10.7], "optB88-vdW": [-20.7, -13.1, -8.0], "spread": [11.6, 9.4, 7.8]}}}, "fastest_reaction_by_r²SCAN+rVV10_at_250_C": {"equation": "Ru(tmm)(CO)₃ → C₇H₅O₃Ru* + H*, by C–H scission", "doubts": ["Its top is the highest structure on the lowest way through all that DFT's search calculated, and may be no true saddle.", "Some of these results are doubtful; see the notes after them."], "sort": "scission of one of its C–H bonds", "lengths_at_its_top_Å": {"C–H, parting": 1.57}, "bader_charge_of_the_gas's_atoms_at_its_end_e": -1.74, "reaction_energy_eV": {"r²SCAN+rVV10": -4.55, "rev-vdW-DF2": -3.88, "optB88-vdW": -3.49, "spread": "1.06 eV (23%)"}, "vibrations": "calculated", "log10_prefactor_per_second_at_250_C": 13.1, "notes_on_the_results": {"doubts": ["An approximate top stands in for its transition state, so its rate is rough."]}}, "other_reactions": [{"equation": "Ru(tmm)(CO)₃ → Ru(tmm)(CO)₂* + CO*", "doubts": ["Some of these results are doubtful; see the notes after them."], "r²SCAN+rVV10": {"reaction_energy_eV": -4.26}, "notes_on_the_results": {"doubts": ["At 250 °C its product mostly falls back.", "Its top has no imaginary vibration among the atoms that were moved, so it's very flat, or needs more of the face to move.", "Its reaction energy is that of a lower form of the product, to which no way was calculated."]}}], "notes_on_the_results": {"doubts": ["The bound molecule has a bond far longer than in the gas (Ru–C, by 61%), so it's only loosely called whole. Its binding, and the barriers that count from it, are those of a molecule that has already opened or partly come apart."]}}, "SiO₂": {"cell": "1.45 nm², 101 atoms before the gas, 1×1 k-points and 540 eV", "whole_molecule": {"held_by": "1 hydrogen bond between its O and the face's H", "shortest_distances_Å": {"its O to the face's H": 2.04}, "bader_charge_of_the_bound_molecule_e": 0.04, "binding_energy_eV": {"r²SCAN+rVV10": -0.86, "rev-vdW-DF2": -0.73, "optB88-vdW": -1.06, "HSE06-D3(BJ)": -0.93, "ωB97M-V": -0.89, "spread": "0.33 eV (38%)"}, "vibrations": "calculated", "desorption": {"log10_prefactor_per_second_at_250_C": 17.6, "log10_rate_constant_per_second": {"r²SCAN+rVV10": [8.8, 10.5, 11.6], "rev-vdW-DF2": [10.3, 11.7, 12.7], "optB88-vdW": [6.3, 8.5, 9.9], "HSE06-D3(BJ)": [7.9, 9.8, 11.0], "ωB97M-V": [8.4, 10.2, 11.4], "spread": [4.0, 3.2, 2.8]}}}, "fastest_reaction_by_r²SCAN+rVV10_at_250_C": {"equation": "O–H* + Ru(tmm)(CO)₃ → O–Ru(CO)₃(tmm·H)*", "doubts": ["Some of these results are doubtful; see the notes after them."], "sort": "addition of the face's O–H to its tmm ligand and its Ru", "lengths_at_its_top_Å": {"O–H, parting": 1.51, "H–C, forming": 1.3, "Ru–O, forming": 3.41}, "bader_charge_of_the_gas's_atoms_at_its_end_e": 0.73, "reaction_energy_eV": {"r²SCAN+rVV10": -1.23, "rev-vdW-DF2": -1.05, "optB88-vdW": -1.39, "HSE06-D3(BJ)": -1.19, "ωB97M-V": -1.33, "spread": "0.34 eV (28%)"}, "vibrations": "calculated", "log10_prefactor_per_second_at_250_C": 12.0, "notes_on_the_results": {"doubts": ["By r²SCAN+rVV10 at 250 °C its product mostly falls back, so its rate rests on the assumed further step, and would be higher if that is quicker.", "Its reaction energy is that of a lower form of the product, to which no way was calculated."]}}, "other_reactions": [{"equation": "Ru(tmm)(CO)₃ → Ru(tmm)(CO)₂* + CO", "doubts": ["Some of these results are doubtful; see the notes after them."], "r²SCAN+rVV10": {"reaction_energy_with_the_by_product_in_the_gas_eV": 0.93}, "notes_on_the_results": {"doubts": ["Its saddle is very loose, or another motion's."]}}]}}, "inhibitor_on_the_clean_surfaces": {"Ru(0001)": {"whole_molecule": {"held_by": "2 bonds between its O and the face's Ru", "shortest_distances_Å": {"its O to the face's Ru": 2.26}, "bader_charge_of_the_bound_molecule_e": -0.01, "binding_energy_eV": {"r²SCAN+rVV10": -1.7, "rev-vdW-DF2": -1.33, "optB88-vdW": -1.43, "spread": "0.37 eV (22%)"}, "vibrations": "calculated", "desorption": {"log10_prefactor_per_second_at_250_C": 19.1, "log10_rate_constant_per_second": {"r²SCAN+rVV10": [-0.4, 3.4, 5.9], "rev-vdW-DF2": [4.0, 6.9, 8.8], "optB88-vdW": [2.8, 5.9, 8.0], "spread": [4.4, 3.5, 2.9]}}}, "fastest_reaction_by_r²SCAN+rVV10_at_250_C": {"equation": "Si(nBu)(OH)₃ → C₄H₁₁O₃Si* + H*, by O–H scission", "doubts": ["Some of these results are doubtful; see the notes after them."], "sort": "scission of its O–H bond", "lengths_at_its_top_Å": {"O–H, parting": 1.32}, "bader_charge_of_the_gas's_atoms_at_its_end_e": -0.88, "reaction_energy_eV": {"r²SCAN+rVV10": -2.53, "rev-vdW-DF2": -2.09, "optB88-vdW": -2.16, "spread": "0.44 eV (17%)"}, "vibrations": "calculated and estimated", "log10_prefactor_per_second_at_250_C": 12.8, "notes_on_the_results": {"doubts": ["Its reaction energy is that of a lower form of the product, to which no way was calculated."]}}, "other_reactions": [{"equation": "Si(nBu)(OH)₃ → Si(nBu)(OH)₂* + OH*", "r²SCAN+rVV10": {"reaction_energy_eV": -1.98}, "notes_on_the_results": {"doubts": ["At 250 °C its product mostly falls back."]}}, {"equation": "Si(nBu)(OH)₃ → C₄H₁₁O₃Si* + H*, by C–H scission", "doubts": ["Some of these results are doubtful; see the notes after them."], "r²SCAN+rVV10": {"reaction_energy_eV": -2.15}, "notes_on_the_results": {"doubts": ["On its path the molecule comes near its periodic image, so the values include that contact.", "Its reaction energy is that of a lower form of the product, to which no way was calculated."]}}]}, "SiO₂": {"cell": "1.45 nm², 101 atoms before the gas, 1×1 k-points and 540 eV", "whole_molecule": {"held_by": "2 hydrogen bonds between its O and the face's H and 1 hydrogen bond between its H and the face's O", "shortest_distances_Å": {"its O to the face's H": 1.68, "its H to the face's O": 1.81}, "bader_charge_of_the_bound_molecule_e": 0.05, "binding_energy_eV": {"r²SCAN+rVV10": -1.39, "rev-vdW-DF2": -1.3, "optB88-vdW": -1.59, "HSE06-D3(BJ)": -1.47, "ωB97M-V": -1.37, "spread": "0.29 eV (21%)"}, "vibrations": "calculated", "desorption": {"log10_prefactor_per_second_at_250_C": 20.2, "log10_rate_constant_per_second": {"r²SCAN+rVV10": [4.9, 7.9, 9.8], "rev-vdW-DF2": [5.9, 10.5], "optB88-vdW": [2.5, 5.9, 8.2], "HSE06-D3(BJ)": [3.9, 7.0, 9.1], "ωB97M-V": [5.1, 8.0, 10.0]}}}, "fastest_reaction_by_r²SCAN+rVV10_at_250_C": {"equation": "Si(nBu)(OH)₃ → C₄H₁₁O₃Si* + H*, by O–H scission, opening one of the face's Si–O bonds", "doubts": ["Some of these results are doubtful; see the notes after them."], "sort": "scission of its O–H bond", "lengths_at_its_top_Å": {"O–H, parting": 1.17, "O–Si, parting": 1.9, "H–O, forming": 1.25, "O–Si, forming": 1.75}, "bader_charge_of_the_gas's_atoms_at_its_end_e": -0.15, "reaction_energy_eV": {"r²SCAN+rVV10": -1.78, "rev-vdW-DF2": -1.49, "optB88-vdW": -1.77, "HSE06-D3(BJ)": -1.81, "ωB97M-V": -1.77, "spread": "0.32 eV (18%)"}, "vibrations": "calculated", "log10_prefactor_per_second_at_250_C": 13.4, "notes_on_the_results": {"doubts": ["By r²SCAN+rVV10 at 250 °C its product mostly falls back, so its rate rests on the assumed further step, and would be higher if that is quicker.", "Its reaction energy is that of a lower form of the product, to which no way was calculated."]}}, "other_reactions": [{"equation": "O–H* + Si(nBu)(OH)₃ → O–Si(nBu)(OH)₂* + H₂O", "r²SCAN+rVV10": {"reaction_energy_with_the_by_product_in_the_gas_eV": -0.87, "the_same_with_the_product_settled_to_a_lower_form_which_the_rates_do_not_use_eV": -1.05}}, {"equation": "OH* + Si(nBu)(OH)₃ → C₄H₁₁O₃Si* + H₂O", "r²SCAN+rVV10": {"reaction_energy_with_the_by_product_in_the_gas_eV": -0.67}}]}}, "inhibitor_layers": {"Ru(0001)": {"form": "a layer of SiC₄H₁₁O₃ from Si(nBu)(OH)₃, held by O–Ru bonds (Si(nBu)(OH)₃ → SiC₄H₁₁O₃* + ½ H₂)", "molecules_in_the_cell": 8, "molecules_per_nm2": 5.1, "height_Å": 8.7, "bonds_to_the_face": {"O–Ru": {"for_each_molecule": 2.6, "mean_Å": 2.19}}, "share_of_the_face_hidden_from_above": 1.0, "widest_opening_from_above_Å": 0.2, "widest_opening_with_one_missing_Å": 1.7, "energy_of_adding_the_first_eV": {"r²SCAN+rVV10": -1.85, "rev-vdW-DF2": -1.52, "optB88-vdW": -1.66, "spread": "0.33 eV (18%)"}, "loss_by_heat": {"equation": "2 SiC₄H₁₁O₃* → SiC₄H₁₂O₃* + C₄H₉ + SiHO₃*", "doubts": ["Some of these results are doubtful; see the notes after them."], "vibrations": "calculated and estimated", "log10_rate_of_crossing_its_top_per_molecule_per_second": {"r²SCAN+rVV10": [-17.4, -11.4, -7.4], "rev-vdW-DF2": [-16.5, -10.7, -6.8], "optB88-vdW": [-17.3, -11.3, -7.3], "spread": [0.9, 0.7, 0.6]}, "notes_on_the_results": {"doubts": ["By r²SCAN+rVV10 at 250 °C its product mostly falls back, so its rate of crossing is an upper limit on its decomposing by this path.", "In 2 SiC₄H₁₁O₃* → SiC₄H₁₂O₃* + C₄H₉ + SiHO₃* nothing was followed to the gas. Its products lie where the path ended, which may be far above their lowest places. So the molecule may decompose nearly as fast as it crosses that top."]}}}, "SiO₂": {"form": "a layer of SiC₄H₁₁O₂ from Si(nBu)(OH)₃, held by Si–O bonds, in place of some of the face's H (Si(nBu)(OH)₃ + H* → SiC₄H₁₁O₂* + H₂O)", "molecules_in_the_cell": 4, "molecules_per_nm2": 2.8, "height_Å": 4.8, "bonds_to_the_face": {"Si–O": {"for_each_molecule": 1.0, "mean_Å": 1.65}}, "hydrogen_bonds": {"its O–H to the face's O": {"for_each_molecule": 0.5, "mean_Å": 2.04}}, "share_of_the_face_hidden_from_above": 0.89, "widest_opening_from_above_Å": 2.5, "widest_opening_with_one_missing_Å": 3.5, "face's_protons_left_in_the_cell": {"O–H": 2}, "energy_of_adding_the_first_eV": {"r²SCAN+rVV10": -1.05, "rev-vdW-DF2": -0.99, "optB88-vdW": -1.16, "HSE06-D3(BJ)": -1.14, "ωB97M-V": -1.03, "spread": "0.17 eV (16%)"}, "loss_by_heat": {"equation": "C₄H₁₁O₃Si* + H* → Si(nBu)(OH)₃", "doubts": ["Some of these results are doubtful; see the notes after them."], "note": "In r²SCAN+rVV10 its top is crossed far faster than this, and the rate is set by the escape of what leaves.", "reaction_energy_with_the_by_product_adsorbed_eV": {"r²SCAN+rVV10": 1.65, "rev-vdW-DF2": 1.41, "optB88-vdW": 1.43, "HSE06-D3(BJ)": 1.68, "ωB97M-V": 1.61, "spread": "0.27 eV (16%)"}, "reaction_energy_with_the_by_product_in_the_gas_eV": {"r²SCAN+rVV10": 3.05, "rev-vdW-DF2": 2.75, "optB88-vdW": 3.1, "HSE06-D3(BJ)": 3.12, "ωB97M-V": 3.02, "spread": "0.37 eV (12%)"}, "vibrations": "calculated", "log10_rate_per_molecule_per_second": {"r²SCAN+rVV10": [-14.2, -7.5, -3.0], "rev-vdW-DF2": [-10.7, -4.7, -0.6], "optB88-vdW": [-14.8, -8.0, -3.4], "HSE06-D3(BJ)": [-15.1, -8.2, -3.6], "ωB97M-V": [-13.8, -2.7]}, "notes_on_the_results": {"doubts": ["A stretch of its way has no located saddle, and a higher one may lie there.", "One of its bonds parts where no saddle was located, so its saddle is that of another stage."]}}, "loss_by_H₂": {"equation": "C₄H₁₁O₂Si* + H₂ → C₄H₁₂O₂Si + H*", "reaction_energy_with_the_by_product_in_the_gas_eV": {"r²SCAN+rVV10": 2.25, "rev-vdW-DF2": 2.11, "optB88-vdW": 2.45, "HSE06-D3(BJ)": 2.19, "ωB97M-V": 2.26, "spread": "0.34 eV (15%)"}, "vibrations": "calculated", "log10_rate_per_molecule_per_second": {"r²SCAN+rVV10": [-27.3, -21.4, -17.3], "rev-vdW-DF2": [-26.5, -20.7, -16.8], "optB88-vdW": [-27.1, -21.2, -17.2], "HSE06-D3(BJ)": [-27.1, -21.2, -17.2], "ωB97M-V": [-28.5, -22.3, -18.2], "spread": [2.0, 1.6, 1.4]}}}}, "precursor_on_a_full_layer": {"Ru(0001)": {"cell": "1.57 nm², with 252 atoms in the slab and its layer, 2×2 k-points and a cutoff of 540 eV", "whole_molecule": {"held_by": "no bond or hydrogen bond, going by distances", "shortest_distances_Å": {"its O to an inhibitor's H": 2.65}, "height_of_its_Ru_above_the_undisturbed_layer's_highest_heavy_atom_Å": 2.0, "bader_charge_of_the_bound_molecule_e": -0.01, "binding_energy_eV": {"r²SCAN+rVV10": -0.42, "rev-vdW-DF2": -0.33, "optB88-vdW": -0.54, "spread": "0.21 eV (50%)"}, "vibrations": "estimated", "desorption": {"log10_rate_constant_per_second": {"r²SCAN+rVV10": ["at once", "at once", "at once"], "rev-vdW-DF2": ["at once", "at once", "at once"], "optB88-vdW": [12.4, "at once", "at once"]}}}}, "SiO₂": {"cell": "1.45 nm², with 169 atoms in the slab and its layer, 1×1 k-points and a cutoff of 540 eV", "whole_molecule": {"held_by": "no bond or hydrogen bond, going by distances", "shortest_distances_Å": {"its H to an inhibitor's H": 2.21}, "height_of_its_Ru_above_the_undisturbed_layer's_highest_heavy_atom_Å": 0.1, "bader_charge_of_the_bound_molecule_e": 0.0, "binding_energy_eV": {"rev-vdW-DF2": -0.59, "optB88-vdW": -0.91, "HSE06-D3(BJ)": -0.67, "ωB97M-V": -0.76}, "vibrations": "estimated", "desorption": {"log10_prefactor_per_second_at_250_C": 17.6, "log10_rate_constant_per_second": {"r²SCAN+rVV10": [10.7, 12.1, 12.9], "rev-vdW-DF2": [11.9, 13.0, "at once"], "optB88-vdW": [8.0, 9.9, 11.1], "HSE06-D3(BJ)": [10.9, 12.2, 13.0], "ωB97M-V": [9.8, 11.3, 12.3], "spread": [3.9, 3.1, null]}}}}}, "precursor_on_a_layer_with_one_molecule_missing": {"Ru(0001)": {"cell": "1.57 nm², with 233 atoms in the slab and its layer, 2×2 k-points and a cutoff of 540 eV", "whole_molecule": {"held_by": "no bond or hydrogen bond, going by distances", "shortest_distances_Å": {"its O to an inhibitor's H": 2.33}, "height_of_its_Ru_above_the_undisturbed_layer's_highest_heavy_atom_Å": 1.7, "bader_charge_of_the_bound_molecule_e": -0.01, "binding_energy_eV": {"r²SCAN+rVV10": -0.56, "rev-vdW-DF2": -0.46, "optB88-vdW": -0.7, "spread": "0.24 eV (43%)"}, "vibrations": "estimated", "desorption": {"log10_rate_constant_per_second": {"r²SCAN+rVV10": [12.3, "at once", "at once"], "rev-vdW-DF2": ["at once", "at once", "at once"], "optB88-vdW": [10.5, 11.9, 12.8]}}}, "fastest_reaction_by_r²SCAN+rVV10_at_250_C": {"equation": "Ru(tmm)(CO)₃ → C₇H₅O₃Ru* + H*, by C–H scission", "doubts": ["Some of these results are doubtful; see the notes after them."], "sort": "scission of one of its C–H bonds", "lengths_at_its_top_Å": {"C–H, parting": 1.49}, "reaction_energy_eV": {"r²SCAN+rVV10": 0.04, "rev-vdW-DF2": 0.59, "optB88-vdW": 0.43, "spread": "0.55 eV"}, "vibrations": "estimated", "log10_prefactor_per_second_at_250_C": 10.5, "notes_on_the_results": {"doubts": ["By r²SCAN+rVV10 at 250 °C its H could return within a second, so its rate holds only if that H is carried off.", "Its saddle wasn't followed down to the reactants and the products.", "The search met a form of the layer that lies 0.64 eV below the one that it was given, and its energies count from that."]}}, "other_reactions": [{"equation": "Ru(tmm)(CO)₃ → Ru(tmm)(CO)₂* + CO*", "doubts": ["Some of these results are doubtful; see the notes after them."], "r²SCAN+rVV10": {"reaction_energy_eV": -0.1}, "notes_on_the_results": {"doubts": ["At 250 °C its product mostly falls back.", "Its saddle wasn't followed down to the reactants and the products.", "The search met a form of the layer that lies 0.64 eV below the one that it was given, and its energies count from that.", "Other bonds changed too, or an inhibitor was pushed up, and the energies include that."]}}, {"equation": "[C₄H₁₀O₃Si]* + Ru(tmm)(CO)₃ → [C₄H₁₀O₃Si]Ru(tmm)(CO)₂* + CO, where the inhibitor's group is in square brackets", "r²SCAN+rVV10": {"reaction_energy_with_the_by_product_in_the_gas_eV": 1.42}, "notes_on_the_results": {"doubts": ["The search met a form of the layer that lies 0.64 eV below the one that it was given, and its energies count from that."]}}], "notes_on_the_results": {"doubts": ["The search met a form of the layer that lies 0.64 eV below the one that it was given, and its energies count from that."]}}, "SiO₂": {"cell": "1.45 nm², with 152 atoms in the slab and its layer, 1×1 k-points and a cutoff of 540 eV", "whole_molecule": {"held_by": "no bond or hydrogen bond, going by distances", "shortest_distances_Å": {"its O to an inhibitor's H": 2.39}, "height_of_its_Ru_above_the_undisturbed_layer's_highest_heavy_atom_Å": -0.9, "bader_charge_of_the_bound_molecule_e": 0.0, "binding_energy_eV": {"r²SCAN+rVV10": -0.66, "rev-vdW-DF2": -0.56, "optB88-vdW": -0.91, "HSE06-D3(BJ)": -0.66, "ωB97M-V": -0.71, "spread": "0.35 eV (53%)"}, "vibrations": "estimated", "desorption": {"log10_prefactor_per_second_at_250_C": 17.6, "log10_rate_constant_per_second": {"r²SCAN+rVV10": [11.0, 12.3, "at once"], "rev-vdW-DF2": [12.3, "at once", "at once"], "optB88-vdW": [8.0, 9.9, 11.1], "HSE06-D3(BJ)": [11.0, 12.3, "at once"], "ωB97M-V": [10.4, 11.8, 12.7], "spread": [4.3, null, null]}}}, "fastest_reaction_by_r²SCAN+rVV10_at_250_C": {"equation": "O–H* + Ru(tmm)(CO)₃ → O–Ru(CO)₃(tmm·H)*", "doubts": ["Some of these results are doubtful; see the notes after them."], "sort": "addition of the face's O–H to its tmm ligand and its Ru", "lengths_at_its_top_Å": {"O–H, parting": 1.53, "H–C, forming": 1.27, "Ru–O, forming": 3.25}, "reaction_energy_eV": {"rev-vdW-DF2": -0.4, "optB88-vdW": -0.91, "HSE06-D3(BJ)": -0.49, "ωB97M-V": -0.83}, "vibrations": "calculated and estimated", "log10_prefactor_per_second_at_250_C": 11.9, "notes_on_the_results": {"doubts": ["By r²SCAN+rVV10 at 250 °C its product mostly falls back, so its rate rests on the assumed further step, and would be higher if that is quicker."]}}, "other_reactions": [{"equation": "Ru(tmm)(CO)₃ → Ru(tmm)(CO)₂* + CO", "r²SCAN+rVV10": {"reaction_energy_with_the_by_product_in_the_gas_eV": 1.22}}, {"equation": "[C₄H₁₁O₂Si]* + Ru(tmm)(CO)₃ → [C₄H₁₁O₂Si]Ru(tmm)(CO)₂* + CO, where the inhibitor's group is in square brackets", "doubts": ["Some of these results are doubtful; see the notes after them."], "r²SCAN+rVV10": {"reaction_energy_with_the_by_product_in_the_gas_eV": 1.09}, "notes_on_the_results": {"doubts": ["Its saddle wasn't followed down to the reactants and the products.", "The search took the layer to a lower form. Relaxed alone in r²SCAN+rVV10, it lies 0.07 eV lower for the reaction's top and 0.07 eV lower for the surface without what leaves, and those energies count from it. No barrier to the layer's change was calculated."]}}]}}, "comparison": {"about": "These are calculated steps on ideal slabs, and no forecast of whether or where a film grows, even where the methods agree. A rule that we built on such steps called 22 of 50 published cases of selective deposition rightly (44%), where always saying “no selectivity” gets 25. What follows comes from the same states as the rates above. The precursor's uptake is how often an empty site gains it for at least a second. Where the bound molecule stays that long, every collision is assumed to count, less any that a calculated saddle before that state turns back. Otherwise it's the collisions times the chance of its likeliest reaction that leaves its central atom there. It has a range where a product can fall back or carry that atom off, or where the whole molecule, if it ignored its neighbours, would fill most sites but leaves within a second, as the further step that uses that state up takes a second or no time. Where r²SCAN+rVV10 has a by-product leave within that second, its calculated exit is the further step, and gives no range. By our own criterion the inhibitor stays where a lone molecule takes the layer's form within 100 s at 100 Pa, and then can't return to the gas within a second. A form that loses an H to a metal, or an acidic one to a bare metallic nitride's N or a metal's adsorbed O (whose hop to the metal is assumed), stays instead unless it's over 0.2 eV uphill in free energy, with that H adsorbed or gone as H₂ at 0.1 Pa, and always where we lack the H's energy. The layer is then taken to be complete, unless heat removes one of its molecules, or takes one over the top of a scission on a metal (other than a β hydrogen's), within a second, which may only thin it, and the precursor then has no rate. Nor has it where a form that wouldn't last crosses such a top, or loses one of two fragments other than H, sooner than it returns to the gas. Otherwise, where no form stays the surface is taken to be clean, though a few molecules may still break there, and where only another form does, whose layer wasn't calculated, the precursor has no rate. A layer is full by our own cut-off on what a further molecule gains, and a missing molecule's site is as it was before the inhibitor came. Further bonds, cross-links and reactions of a molecule's leftover ligands are left out, and only a few sorts of loss were searched. A form that has given off a by-product is assumed not to return, though on a hydroxylated oxide it might, by taking a neighbouring OH's proton.", "the_inhibitor's_fate": {"Ru(0001)": {"r²SCAN+rVV10": ["stays", "stays", "stays"], "rev-vdW-DF2": ["stays", "stays", "stays but may not fill its layer"], "optB88-vdW": ["stays", "stays", "stays"]}, "SiO₂": {"r²SCAN+rVV10": ["stays", "stays", "stays"], "rev-vdW-DF2": ["stays in another form", "reacts too slowly to stay", "reacts too slowly to stay"], "optB88-vdW": ["stays in another form", "stays", "stays"], "HSE06-D3(BJ)": ["stays in another form", "stays", "stays"], "ωB97M-V": ["stays in another form", "reacts too slowly to stay", "reacts too slowly to stay"]}}, "log10_of_the_precursor's_uptake_on_Ru(0001)_over_that_on_SiO₂": {"without the inhibitor": {"r²SCAN+rVV10": [7.6, 8.0, "7.0 to 9.6"], "rev-vdW-DF2": [8.5, "7.9 to 9.6", "7.5 to 11.0"], "optB88-vdW": [4.5, "4.7 to 6.4", "4.8 to 8.3"], "spread": [4.0, 2.7]}}, "at_250_C": {"the inhibitor": "By r²SCAN+rVV10, on Ru(0001) the inhibitor stays, and on SiO₂ it stays. On Ru(0001) each of its molecules keeps a reactive group on its Si, whose further reactions are left out. On Ru(0001) no rate is given for the layer's loss by H₂. On SiO₂ one more molecule would still lower the free energy, by about 0.3 eV, so a real layer may be denser, and may block better. On SiO₂ each of its molecules keeps a reactive group on its Si, whose further reactions are left out. By rev-vdW-DF2 and ωB97M-V, on SiO₂ it reacts too slowly to stay. The film's own surface is like Ru(0001), so in this model further doses of the inhibitor would fare on the film as they do there.", "without the inhibitor": "By r²SCAN+rVV10, on Ru(0001) the precursor binds by 4.2 eV and stays, and is assumed to be taken up at every collision, which is an upper limit, as any barrier on its way in is left out. On Ru(0001) its bound state already has a bond far longer than in the gas, and so is partly reacted. On SiO₂ the precursor is taken up by reacting (O–H* + Ru(tmm)(CO)₃ → O–Ru(CO)₃(tmm·H)*), at about 10^-4 s⁻¹. Its calculated uptake is at least tenfold faster on Ru(0001) by all 3 methods."}}, "run_times": {"about": "Measured hours of all the calculations that this pair draws on, most of which other records share. A card is a GPU.", "programs": ["dft", "dft", "PET-MAD-S 1.6.0", "dft-python", "simple-dftd3 1.7"], "r²SCAN+rVV10": {"core_hours": 3357.75}, "rev-vdW-DF2": {"core_hours": 434.97}, "optB88-vdW": {"core_hours": 439.16}, "HSE06-D3(BJ)": {"core_hours": 75.6, "card_hours": 0.06}, "ωB97M-V": {"core_hours": 342.32, "card_hours": 0.14}, "searches, and other runs": {"core_hours": 1615.41, "card_hours": 0.39}}}